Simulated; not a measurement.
{"material": "In(101) on LaOCl(001) (matlockite structure)", "family": "metal films on oxides and halides", "design": {"metal": "In(101)", "substrate": "LaOCl(001)"}, "interface": "In(101) on LaOCl(001) (matlockite structure)", "metal_structure": "body-centred tetragonal", "model": "A clean film on a clean face, at 0 K. It is strained to a common cell with at least six of its atoms to a layer, and never to a smaller one or a multiple of that, even where the two lattices match, so it usually meets the face at many different sites. The work of adhesion is the work to part them, or twice the metal's surface energy if that is less. The contact angle follows from it by the Young–Dupré equation.", "method": "r²SCAN+rVV10 with PAW, in the DFT code. The learned potential PET-MAD searched for the face's reconstruction and the film's placing, and DFT relaxed the lowest that it found, with the ceramic's lower half held and the film's outer layers rigid. There is no dipole correction. Each material's crystal, the ceramic's surface energy and the metal's were calculated once beforehand, and aren't among this design's timed runs. The crystals are from the DFT code, and a surface energy whose method isn't given above is from the DFT code.", "check_against_measurements": {"summary": "The work of adhesion was compared with published wetting, mostly read at second hand (Harding 1970, Ogino 1973, Li 1992, Gladkikh 2015, and others). Nearly all is of liquid drops, whose works were divided by 0.78, the median ratio of the liquids' measured tensions to the calculated surface energies. On 46 pairs, changes were 0.73 J/m² off, against 0.84 for predicting none, but changes of substrate alone were no better than predicting none, and Fe, Co and Ni on silica came out about 1 J/m² too low. So the least change is supported only for a change of metal. A single contact angle, fitted to all pairs, does better, at 0.60. Pairs that reacted in the laboratory were left out, though some are allowed here, such as Ti on MgO. The angle was not scored, and the height and the barrier are unchecked. Three pairs that were found later, on Y₂O₃ and BaTiO₃, were missed by 0.4 to 0.6 J/m², and leave those figures nearly as they are. Only 16 of the listed crystals were compared, so the rest are unchecked, as are films of Sb, Bi and compounds.", "properties": {"work of adhesion": {"bar": "missed, with an error in a change of 0.73 J/m² where at most 0.45 was allowed, and 73% of signs right where 80% were needed", "least_change_taken_as_resolved": "0.8 J/m²"}}, "failed": {"a work of adhesion's change between two substrates": "an error in a change of 0.68 J/m², against a bar of 0.45 and 0.60 for predicting no change"}}, "work_of_adhesion_J_per_m2": 0.29, "work_to_part_J_per_m2": 0.29, "work_to_part_before_sides_relax_J_per_m2": 0.3, "work_to_part_by_PET_MAD_J_per_m2": 0.07, "given_back_as_sides_relax_J_per_m2": {"film": 0.0, "ceramic": 0.0}, "contact_angle_degrees": 115, "metal_surface_energy_J_per_m2": 0.52, "ceramic_surface_energy_mean_of_both_faces_J_per_m2": 0.38, "first_layer_above_highest_ceramic_atom_angstrom": 3.23, "first_layer_to_nearest_ceramic_atom": {"In–Cl": {"least_angstrom": 3.31, "mean_angstrom": 3.65, "film_atoms": 9, "film_atoms_near_the_least": 5, "near_means_within_angstrom": 0.35}, "In–La": {"least_angstrom": 4.49, "mean_angstrom": 4.89, "film_atoms": 9, "film_atoms_near_the_least": 5, "near_means_within_angstrom": 0.35}, "In–O": {"least_angstrom": 5.94, "mean_angstrom": 6.03, "film_atoms": 9, "film_atoms_near_the_least": 9, "near_means_within_angstrom": 0.35}}, "in_the_top_angstrom_of_a_cell_of_the_bare_face": "1 Cl", "area_angstrom2": 84.1, "film_principal_strains": [-0.0018, -0.0143], "angle_as_laid_between_film_shortest_in_plane_bond_and_face_shortest_repeat_degrees": 45.0, "k_mesh": [5, 2, 1], "electron_barrier_with_HSE06_edges_eV": 1.46, "ceramic_HSE06_gap_on_its_mesh_eV": 5.65, "barrier_range_over_the_middle_atoms_eV": 0.02, "barrier_definition": "The bulk's HSE06 conduction edge, lined up on the electrostatic potential at the slab's middle atoms, less the slab's r²SCAN+rVV10 Fermi level. The range is the span of those atoms' line-ups. That span is between single sites of a thin, relaxed slab, and isn't the mean's error. In 173 test designs the innermost atoms alone moved the mean by at most about 0.25 eV.", "crystals": ["LaOCl is indexed in P4/nmm, with a = 4.102 Å, c = 6.897 Å, as DFT relaxed it. It started from the Crystallography Open Database's entry 2101549, which PET-MAD relaxed first."], "structure_relaxed_by_PET_MAD": {"cell_angstrom": [[4.102, 4.102, 0.0], [-8.203, 12.305, 0.0], [0.0, 0.0, 34.668]], "elements": ["Cl", "Cl", "Cl", "Cl", "Cl", "La", "La", "La", "La", "La", "O", "O", "O", "O", "O", "O", "O", "O", "O", "O", "La", "La", "La", "La", "La", "Cl", "Cl", "Cl", "Cl", "Cl", "Cl", "Cl", "Cl", "Cl", "Cl", "La", "La", "La", "La", "La", "O", "O", "O", "O", "O", "O", "O", "O", "O", "O", "La", "La", "La", "La", "La", "Cl", "Cl", "Cl", "Cl", "Cl", "In", "In", "In", "In", "In", "In", "In", "In", "In", "In", "In", "In", "In", "In", "In", "In", "In", "In", "In", "In", "In", "In", "In", "In", "In", "In", "In", "In", "In", "In", "In", "In", "In", "In", "In", "In"], "positions_angstrom": [[-2.052, 8.202, 5.5], [-2.052, 12.303, 5.5], [-6.153, 12.303, 5.5], [2.05, 4.1, 5.5], [-2.052, 4.1, 5.5], [-4.103, 10.253, 6.896], [-4.103, 14.354, 6.896], [-0.002, 2.05, 6.896], [-0.002, 6.151, 6.896], [-0.002, 10.253, 6.896], [-4.103, 8.202, 8.108], [-4.103, 12.303, 8.108], [4.1, 4.1, 8.108], [-0.002, 4.1, 8.108], [-0.002, 8.202, 8.108], [-2.052, 10.253, 8.108], [-6.154, 10.253, 8.108], [2.049, 2.05, 8.108], [2.049, 6.151, 8.108], [-2.052, 6.151, 8.108], [-2.052, 8.202, 9.319], [-2.052, 12.303, 9.319], [-6.154, 12.303, 9.319], [2.049, 4.1, 9.319], [-2.052, 4.1, 9.319], [-4.102, 10.254, 10.651], [-4.102, 14.355, 10.651], [0.0, 2.051, 10.651], [0.0, 6.152, 10.651], [-4.102, 6.152, 10.651], [-2.047, 8.202, 12.513], [-2.047, 12.303, 12.513], [-6.151, 12.306, 12.514], [2.054, 4.101, 12.516], [-2.046, 4.099, 12.515], [-4.096, 10.253, 13.832], [-4.096, 14.353, 13.833], [0.007, 2.048, 13.842], [0.006, 6.148, 13.834], [0.007, 10.25, 13.835], [-4.092, 8.202, 15.07], [-4.093, 12.304, 15.068], [4.111, 4.098, 15.074], [0.009, 4.101, 15.077], [0.01, 8.199, 15.07], [-2.042, 10.25, 15.068], [-6.144, 10.251, 15.066], [2.062, 2.047, 15.075], [2.058, 6.149, 15.073], [-2.04, 6.149, 15.07], [-2.043, 8.202, 16.265], [-2.043, 12.303, 16.262], [-6.143, 12.301, 16.271], [2.06, 4.1, 16.27], [-2.045, 4.101, 16.271], [-4.109, 10.267, 17.708], [-4.075, 14.337, 17.721], [0.004, 2.042, 17.712], [0.001, 6.158, 17.727], [0.017, 10.239, 17.702], [-4.176, 22.774, 20.976], [-5.103, 19.591, 21.038], [-1.915, 20.503, 21.073], [-6.455, 25.036, 21.075], [-7.374, 21.871, 20.989], [-8.73, 27.33, 20.967], [-5.576, 28.257, 21.075], [-2.81, 17.292, 21.052], [-7.843, 30.546, 20.976], [-3.788, 20.899, 23.804], [-4.696, 17.704, 23.794], [-1.502, 18.614, 23.802], [-6.059, 23.166, 23.808], [-2.874, 24.088, 23.807], [-8.344, 25.458, 23.794], [-5.145, 26.361, 23.792], [-10.615, 27.724, 23.806], [-7.441, 28.644, 23.806], [-2.51, 22.178, 26.468], [-3.422, 18.988, 26.468], [-0.232, 19.9, 26.468], [-4.789, 24.457, 26.468], [-5.7, 21.267, 26.468], [-7.068, 26.736, 26.468], [-7.979, 23.546, 26.468], [-9.346, 29.014, 26.468], [-10.258, 25.824, 26.468], [-4.466, 22.501, 29.168], [-5.378, 19.311, 29.168], [-2.188, 20.223, 29.168], [-6.745, 24.78, 29.168], [-3.555, 25.692, 29.168], [-9.023, 27.059, 29.168], [-5.833, 27.97, 29.168], [-3.099, 17.033, 29.168], [-8.112, 30.249, 29.168]]}, "structure_relaxed_by_DFT": {"cell_angstrom": [[4.102, 4.102, 0.0], [-8.203, 12.305, 0.0], [0.0, 0.0, 34.668]], "elements": ["Cl", "Cl", "Cl", "Cl", "Cl", "La", "La", "La", "La", "La", "O", "O", "O", "O", "O", "O", "O", "O", "O", "O", "La", "La", "La", "La", "La", "Cl", "Cl", "Cl", "Cl", "Cl", "Cl", "Cl", "Cl", "Cl", "Cl", "La", "La", "La", "La", "La", "O", "O", "O", "O", "O", "O", "O", "O", "O", "O", "La", "La", "La", "La", "La", "Cl", "Cl", "Cl", "Cl", "Cl", "In", "In", "In", "In", "In", "In", "In", "In", "In", "In", "In", "In", "In", "In", "In", "In", "In", "In", "In", "In", "In", "In", "In", "In", "In", "In", "In", "In", "In", "In", "In", "In", "In", "In", "In", "In"], "positions_angstrom": [[-2.052, 8.202, 5.5], [-2.052, 12.303, 5.5], [-6.153, 12.303, 5.5], [2.05, 4.1, 5.5], [-2.052, 4.1, 5.5], [-4.103, 10.253, 6.896], [-4.103, 14.354, 6.896], [-0.002, 2.05, 6.896], [-0.002, 6.151, 6.896], [-0.002, 10.253, 6.896], [-4.103, 8.202, 8.108], [-4.103, 12.303, 8.108], [4.1, 4.1, 8.108], [-0.002, 4.1, 8.108], [-0.002, 8.202, 8.108], [-2.052, 10.253, 8.108], [-6.154, 10.253, 8.108], [2.049, 2.05, 8.108], [2.049, 6.151, 8.108], [-2.052, 6.151, 8.108], [-2.052, 8.202, 9.319], [-2.052, 12.303, 9.319], [-6.154, 12.303, 9.319], [2.049, 4.1, 9.319], [-2.052, 4.1, 9.319], [-4.102, 10.254, 10.651], [-4.102, 14.355, 10.651], [0.0, 2.051, 10.651], [0.0, 6.152, 10.651], [-4.102, 6.152, 10.651], [-2.054, 8.202, 12.465], [-2.053, 12.302, 12.466], [-6.155, 12.303, 12.466], [2.048, 4.099, 12.465], [-2.053, 4.099, 12.465], [-4.106, 10.25, 13.799], [-4.106, 14.352, 13.796], [-0.005, 2.047, 13.801], [-0.005, 6.148, 13.796], [-0.005, 10.25, 13.8], [-4.106, 8.199, 15.012], [-4.106, 12.301, 15.008], [4.096, 4.096, 15.01], [-0.005, 4.099, 15.009], [-0.005, 8.198, 15.007], [-2.056, 10.25, 15.011], [-6.158, 10.25, 15.007], [2.047, 2.047, 15.01], [2.044, 6.148, 15.009], [-2.055, 6.149, 15.008], [-2.055, 8.198, 16.223], [-2.056, 12.301, 16.222], [-6.157, 12.3, 16.219], [2.046, 4.098, 16.224], [-2.056, 4.098, 16.218], [-4.12, 10.258, 17.579], [-4.1, 14.342, 17.59], [-0.011, 2.046, 17.569], [-0.011, 6.154, 17.591], [0.002, 10.236, 17.576], [-4.339, 22.647, 20.897], [-5.262, 19.457, 20.828], [-2.071, 20.368, 20.713], [-6.624, 24.916, 20.74], [-7.538, 21.733, 20.882], [-8.898, 27.204, 20.88], [-5.722, 28.119, 20.753], [-2.978, 17.169, 20.822], [-7.99, 30.401, 20.902], [-3.9, 20.764, 23.532], [-4.853, 17.561, 23.5], [-1.66, 18.508, 23.525], [-6.192, 23.078, 23.55], [-2.974, 23.986, 23.576], [-8.475, 25.308, 23.509], [-5.315, 26.238, 23.506], [-10.732, 27.638, 23.574], [-7.532, 28.532, 23.558], [-2.335, 22.358, 26.209], [-3.246, 19.168, 26.209], [-0.056, 20.08, 26.209], [-4.613, 24.637, 26.209], [-5.525, 21.447, 26.209], [-6.892, 26.915, 26.209], [-7.803, 23.725, 26.209], [-9.17, 29.194, 26.209], [-10.082, 26.004, 26.209], [-4.29, 22.681, 28.908], [-5.202, 19.491, 28.908], [-2.012, 20.402, 28.908], [-6.569, 24.96, 28.908], [-3.379, 25.871, 28.908], [-8.848, 27.238, 28.908], [-5.658, 28.15, 28.908], [-2.923, 17.212, 28.908], [-7.936, 30.428, 28.908]]}, "run_times": ["search of a film's placings with PET-MAD (96 atoms): 59 s on 16 vCPUs (AMD EPYC).", "r²SCAN+rVV10 relaxation of a slab, 5 runs (36 to 96 atoms): 33 to 338 s each on 16 vCPUs (AMD EPYC, Intel Xeon).", "r²SCAN+rVV10 relaxation of a joined cell (96 atoms): 345 s on 16 vCPUs (AMD EPYC).", "r²SCAN+rVV10 relaxation of a bare slab, 2 runs (60 atoms): 94 to 116 s each on 16 vCPUs (AMD EPYC).", "r²SCAN+rVV10 relaxation of a bare film in the DFT code, 2 runs (36 atoms): 65 to 199 s each on 16 vCPUs (AMD EPYC, Intel Xeon).", "r²SCAN+rVV10 single point of a crystal (6 atoms): 5 s on 16 vCPUs (AMD EPYC).", "HSE06 single point of a crystal (6 atoms): 10 s on 16 vCPUs (Intel Xeon).", "r²SCAN+rVV10 single point of a joined cell (96 atoms): 100 s on 16 vCPUs (AMD EPYC)."]}